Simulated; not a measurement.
{"formula": "Ba2Pd4AlSn", "space_group": "P-3m1", "property": "Bader charges", "method": {"name": "r²SCAN, with Bader's analysis of the density", "program": "our DFT code", "known_error": "In our tests on over 100 crystals, our DFT code's and VASP's mean charges of an element differed by 0.01 e in the median, and by about 0.3 e at most, in perchlorates, where our DFT code's match a calculation with all the electrons."}, "notes": ["Sites are numbered by element in the order of the structure's list, and are given only where an element's atoms differ by 0.05 e or more.", "A Bader charge is not an oxidation state: in a salt it's usually smaller, and in an alloy it also counts how the atoms share the space.", "Our own script averages the atoms' charges, and gives any maximum of the density on a bond between two like atoms of a non-metal or metalloid to those atoms.", "Electrons between the atoms, as in an electride, count as an atom's unless the density has a maximum there.", "The values leave out spin–orbit coupling."], "values": {"mean_charges_e": {"Ba": 1.28, "Pd": -0.98, "Al": 1.19, "Sn": 0.18}, "charges_of_unlike_sites_e": {"Pd1": -0.73, "Pd2": -1.24}, "mean_basin_volumes_Å3": {"Ba": 29.0, "Pd": 25.5, "Al": 15.1, "Sn": 25.2}}, "structure": {"cell": {"a": 4.531, "c": 11.275}, "sites": [["Ba", "2d", "1/3", "2/3", 0.2471], ["Pd", "2d", "1/3", "2/3", 0.5466], ["Pd", "2d", "1/3", "2/3", 0.9603], ["Al", "1a", 0, 0, 0], ["Sn", "1b", 0, 0, 0.5]], "relaxed_in": "r²SCAN", "starting_structure": "a calculated one from the Open Quantum Materials Database"}, "ground_state": {"method": "r²SCAN", "program": "our DFT code", "energy_above_hull_meV_per_atom": 68, "magnetic_order": "none"}, "run_times": {"this_property": ["Our DFT code, r²SCAN single point with Bader charges (8 atoms, 605 k-points): 29 s on 4 vCPUs (AMD EPYC)."]}}